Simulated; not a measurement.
{"formula": "KAgCrO4", "space_group": "P2_1/m", "property": "electric field gradients and quadrupole couplings", "method": {"name": "r²SCAN", "program": "dft", "known_error": "In our tests on 74 crystals, 83 quadrupole couplings of various elements lay typically 10% from the measured ones, and within 25% four times in five, though small ones can be far off."}, "notes": ["The gradients are for atoms at rest. Vzz is the tensor's principal value of largest size. A coupling is the size of eQVzz/h, for the isotope's tabulated quadrupole moment Q (Stone, IAEA, INDC(NDS)-0833, 2021). A site's number counts its element's sites in the structure's order.", "The remaining notes are on the crystal's structure and ground state.", "The gap in r²SCAN is typically 20 to 30% too narrow, by our tests."], "values": {"sites": {"K": {"Vzz_1e21_V_per_m2": -2.15, "asymmetry": 0.51, "Vzz_axis": "at 22° to its shortest bond (to O)", "isotope": "39K", "quadrupole_coupling_size_MHz": 3.13, "highest_NQR_line_MHz": 1.63}, "Ag": {"Vzz_1e21_V_per_m2": -4.46, "asymmetry": 0.12}, "Cr": {"Vzz_1e21_V_per_m2": -0.81, "asymmetry": 0.48, "isotope": "53Cr", "quadrupole_coupling_size_MHz": 2.95, "highest_NQR_line_MHz": 1.53}, "O1": {"Vzz_1e21_V_per_m2": 3.44, "asymmetry": 0.68, "isotope": "17O", "quadrupole_coupling_size_MHz": 2.13, "highest_NQR_line_MHz": 0.595}, "O2": {"Vzz_1e21_V_per_m2": -3.1, "asymmetry": 0.48, "isotope": "17O", "quadrupole_coupling_size_MHz": 1.92, "highest_NQR_line_MHz": 0.553}, "O3": {"Vzz_1e21_V_per_m2": 3.48, "asymmetry": 0.35, "isotope": "17O", "quadrupole_coupling_size_MHz": 2.15, "highest_NQR_line_MHz": 0.631}}}, "structure": {"cell": {"a": 5.695, "b": 6.165, "c": 7.09, "beta": 111.92}, "sites": [["K", "2e", 0.1992, 0.25, 0.4595], ["Ag", "2e", 0.4254, 0.25, 0.0501], ["Cr", "2e", 0.7814, 0.25, 0.8381], ["O", "2e", 0.0415, 0.25, 0.787], ["O", "2e", 0.8461, 0.25, 0.0844], ["O", "4f", 0.3909, 0.5335, 0.2623]], "relaxed_in": "r²SCAN", "starting_structure": "a calculated one from the Alexandria database"}, "ground_state": {"method": "r²SCAN", "program": "dft", "energy_above_hull_meV_per_atom": 41, "magnetic_order": "none"}, "run_times": {"this_property": ["r²SCAN single point with electric field gradients (14 atoms, 160 k-points): 18 s on 4 vCPUs (Intel Xeon)."]}}